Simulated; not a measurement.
{"formula": "CrN", "space_group": "F-43m", "property": "relaxed structure and formation energy", "method": {"name": "r²SCAN", "program": "dft", "known_error": "On magnetic metals in our tests, it missed measured formation enthalpies by 0.08 eV per atom and volumes by 2% on average. Its competing phases and elements may have used any of our builds. Put on one zero, their energies agreed within 0.13 meV per atom in nine of ten, but about one magnetic run in fifty ended in another state."}, "notes": ["A learned potential took the relaxation's first steps, and DFT finished it. No distortion of lower symmetry was looked for, except any that an order of spins or orbitals brings, so the crystal may be unstable against one.", "The hull is built from a list of measured and predicted phases of these elements, in the same method. Most of those were relaxed by a learned potential and then loosely by DFT, which in a few left the potential's cell as it was.", "In our tests the cohesive energies of 22 transition metals missed by 0.4 eV per atom on average, and a compound carries its elements' errors in proportion.", "The states at the Fermi level are averaged over about 0.1 eV.", "The formation energy is relative to antiferromagnetic bcc Cr and N₂ molecules.", "The relaxed crystal is itself among the listed phases, one from the Materials Project.", "r²SCAN can give a metal moments that are too large, or that the real one lacks, and can choose the wrong order."], "values": {"formation_energy_eV_per_atom": -0.668, "energy_above_hull_meV_per_atom": 194, "cohesive_energy_eV_per_atom": 4.81, "band_gap_eV": 0.0, "states_at_fermi_level_per_eV_per_atom": 0.31, "unenhanced_sommerfeld_coefficient_mJ_per_K2_per_mol_of_atoms": 0.74, "density_g_per_cm3": 5.18, "volume_Å3_per_atom": 10.58, "magnetic_order": "ferromagnetic", "kind_of_order_is_decided_in_this_method": true, "net_moment_μB_per_formula_unit": 2.13, "dimensions_of_bonding": 3, "is_polar": false, "nearest_neighbours_Å": {"Cr–N": 1.9}, "neighbours": {"Cr": "4 N at 1.90 Å [CrN₄ tetrahedron]", "N": "4 Cr at 1.90 Å"}, "shortest_distances_of_other_pairs_Å": {"Cr–Cr": 3.1}, "lowest_mixture_of_other_formulas": [{"formula": "Cr3N4", "space_group": "Fd-3m", "share_of_atoms": 0.583, "formation_energy_eV_per_atom": -0.506, "structure_is_from": "the Materials Project"}, {"formula": "Cr3N2", "space_group": "I4/mmm", "share_of_atoms": 0.417, "formation_energy_eV_per_atom": -0.607, "structure_is_from": "the Materials Project"}], "energy_above_that_mixture_meV_per_atom": -121}, "measured": ["Measured on CrN (rock-salt, Fm-3m): cohesive energy 5.15 eV per atom.", "Measured on CrN (NaCl type, Fm-3m): cohesive energy 5.14 eV per atom.", "Measured on CrN (fcc, Fm-3m): density 6.12 g/cm³.", "Measured on CrN (B1, Fm-3m): density 6.1 g/cm³ (X-ray density).", "Measured on CrN (cubic, Fm-3m): density 6.14 g/cm³ (theoretical density).", "Measured on CrN (Fm-3m): formation enthalpy -123.1 kJ/mol (298 K).", "Measured on CrN (Fm-3m): formation enthalpy -29.8 kcal/mol, or -0.646 eV/atom (298 K).", "Measured on CrN (Fm-3m): formation enthalpy -29.8 kcal/mol (298 K).", "Measured on CrN (Fm-3m): volume 8.92 Å³/atom (diffraction)."], "structure": {"cell": {"a": 4.39}, "sites": [["Cr", "4a", 0, 0, 0], ["N", "4c", 0.25, 0.25, 0.25]], "relaxed_in": "r²SCAN", "before_relaxation": {"source": "a calculated one from the Alexandria database", "space_group": "F-43m", "cell": {"a": 4.399}, "sites": [["Cr", "4a", 0, 0, 0], ["N", "4c", 0.25, 0.25, 0.25]]}}, "notes_on_the_results": {"notes": ["Through its 4 N, Cr shares corners with 12 Cr (Cr–N–Cr 109°).", "The crystal lies 194 meV per atom above another structure of this formula, a measured one (COD 9016422) in space group Fm-3m. That structure has a formation energy of −0.862 eV per atom and 8.9 Å³ per atom, and is listed with 2 atoms in its primitive cell. On its own mesh of k-points, that structure's gap is 0.3 eV in r²SCAN (a full calculation may find another magnetic order, and a gap that differs by about 1 eV)."]}, "run_times": {"relaxation_and_ground_state": ["The learned potential PET-OMat, first guess at the structure, which DFT may not use (2 atoms): 8 s on 4 vCPUs (Intel Xeon).", "r²SCAN single point, 14 runs: from 5 s (2 atoms, 432 k-points, spin-polarised) to 14 s (8 atoms, 864 k-points, spin-polarised, light settings) on 4 vCPUs (AMD EPYC), summing to 1.9 min.", "r²SCAN single point (8 atoms, 3,456 k-points, spin-polarised): 15 s on 16 vCPUs (AMD EPYC).", "r²SCAN relaxation, 4 runs (spin-polarised): from 9 s (2 atoms, 16×16×16 k-mesh, 6 steps) to 15 s (2 atoms, 24×24×24 k-mesh, 4 steps) on 4 vCPUs (AMD EPYC), summing to 46 s.", "r²SCAN relaxation, 2 runs (spin-polarised, 5 steps): 8 s (8 atoms, 432 k-points) and 17 s (4 atoms, 6,912 k-points) on 16 vCPUs (AMD EPYC).", "r²SCAN single point with band energies (2 atoms, 24×24×24 k-mesh, bands at 298 k-points, spin-polarised): 10 s on 4 vCPUs (AMD EPYC).", "Together these used 22 vCPU-minutes."]}}